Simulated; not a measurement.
{"material": "Bi(0001) on SiO₂(110) (rutile structure)", "family": "metal films on oxides and halides", "design": {"metal": "Bi(0001)", "substrate": "r-SiO2(110)"}, "interface": "Bi(0001) on SiO₂(110) (rutile structure)", "metal_structure": "α-arsenic", "model": "A clean film on a clean face, at 0 K. It is strained to a common cell with at least six of its atoms to a layer, and never to a smaller one or a multiple of that, even where the two lattices match, so it usually meets the face at many different sites. The work of adhesion is the work to part them, or twice the metal's surface energy if that is less. The contact angle follows from it by the Young–Dupré equation.", "method": "r²SCAN+rVV10 with PAW at 450 eV, in the DFT code. The learned potential PET-MAD searched for the face's reconstruction and the film's placing, and DFT relaxed the lowest that it found, with the ceramic's lower half held and the film's outer layers rigid. There is no dipole correction. The ceramic's surface energy is the mean for slabs of six and of seven layers, which give 1.68 and 1.69 J/m², by r²SCAN+rVV10, with its own PAW datasets and a smooth cutoff centred on 540 eV. Those two had every atom free, 0.05 eV of smearing and a dipole correction. Each material's crystal, the ceramic's surface energy, the metal's and an insulator's band edges were calculated once beforehand, and aren't among this design's timed runs. The crystals and edges are from the DFT code, and a surface energy whose method isn't given above is from the DFT code.", "check_against_measurements": {"summary": "The work of adhesion was compared with published wetting, mostly read at second hand (Harding 1970, Ogino 1973, Li 1992, Gladkikh 2015, and others). Nearly all is of liquid drops, whose works were divided by 0.78, the median ratio of the liquids' measured tensions to the calculated surface energies. On 46 pairs, changes were 0.73 J/m² off, against 0.84 for predicting none, but changes of substrate alone were no better than predicting none, and Fe, Co and Ni on silica came out about 1 J/m² too low. So the least change is supported only for a change of metal. A single contact angle, fitted to all pairs, does better, at 0.60. Pairs that reacted in the laboratory were left out, though some are allowed here, such as Ti on MgO. The angle was not scored, and the height and the barrier are unchecked. Three pairs that were found later, on Y₂O₃ and BaTiO₃, were missed by 0.4 to 0.6 J/m², and leave those figures nearly as they are. Only 16 of the listed crystals were compared, so the rest are unchecked, as are films of Sb, Bi and compounds.", "properties": {"work of adhesion": {"bar": "missed, with an error in a change of 0.73 J/m² where at most 0.45 was allowed, and 73% of signs right where 80% were needed", "least_change_taken_as_resolved": "0.8 J/m²"}}, "failed": {"a work of adhesion's change between two substrates": "an error in a change of 0.68 J/m², against a bar of 0.45 and 0.60 for predicting no change"}}, "warnings": ["There is no spin–orbit coupling, which weakens the bonds of metallic bismuth, and lowers the conduction edge of a compound of lead or bismuth."], "caution": "Some of these results are doubtful; see the notes after them.", "work_of_adhesion_J_per_m2": 0.34, "work_to_part_J_per_m2": 0.34, "work_to_part_before_sides_relax_J_per_m2": 0.4, "work_to_part_by_PET_MAD_J_per_m2": 0.26, "given_back_as_sides_relax_J_per_m2": {"film": 0.03, "ceramic": 0.03}, "contact_angle_degrees": 84, "metal_surface_energy_J_per_m2": 0.31, "ceramic_surface_energy_mean_of_both_faces_J_per_m2": 1.68, "first_layer_above_highest_ceramic_atom_angstrom": 2.57, "first_layer_to_nearest_ceramic_atom": {"Bi–O": {"least_angstrom": 2.84, "mean_angstrom": 3.22, "film_atoms": 7, "film_atoms_near_the_least": 3, "near_means_within_angstrom": 0.35}, "Bi–Si": {"least_angstrom": 3.6, "mean_angstrom": 3.86, "film_atoms": 7, "film_atoms_near_the_least": 4, "near_means_within_angstrom": 0.35}}, "in_the_top_angstrom_of_a_cell_of_the_bare_face": "1 O and 1 Si", "area_angstrom2": 126.0, "film_principal_strains": [0.0303, -0.0126], "angle_as_laid_between_film_shortest_in_plane_bond_and_face_shortest_repeat_degrees": 10.5, "k_mesh": [3, 3, 1], "electron_barrier_with_HSE06_edges_eV": 2.88, "ceramic_HSE06_gap_on_its_mesh_eV": 7.74, "barrier_range_over_the_middle_atoms_eV": 2.55, "barrier_definition": "The bulk's HSE06 conduction edge, lined up on the electrostatic potential at the slab's middle atoms, less the slab's r²SCAN+rVV10 Fermi level. The range is the span of those atoms' line-ups. That span is between single sites of a thin, relaxed slab, and isn't the mean's error. In 173 test designs the innermost atoms alone moved the mean by at most about 0.25 eV.", "bulk_HSE06_and_r2SCAN_edges_seconds_on_16_CPUs": 4, "crystals": ["SiO₂ is indexed in P42/mnm, with a = 4.175 Å, c = 2.668 Å, as DFT relaxed it. It started from the Crystallography Open Database's entry 9005796, which PET-MAD relaxed first.", "Bi is indexed in R-3m, with a = 4.521 Å, c = 12.034 Å, as DFT relaxed it. It started from the Crystallography Open Database's entry 9009658, which PET-MAD relaxed first."], "structure_relaxed_by_PET_MAD": {"cell_angstrom": [[-11.81, 0.0, 0.0], [5.905, -10.672, 0.0], [0.0, 0.0, 31.815]], "elements": ["O", "O", "O", "O", "O", "O", "O", "O", "Si", "Si", "Si", "Si", "Si", "Si", "Si", "Si", "O", "O", "O", "O", "O", "O", "O", "O", "O", "O", "O", "O", "O", "O", "O", "O", "Si", "Si", "Si", "Si", "Si", "Si", "Si", "Si", "O", "O", "O", "O", "O", "O", "O", "O", "O", "O", "O", "O", "O", "O", "O", "O", "Si", "Si", "Si", "Si", "Si", "Si", "Si", "Si", "O", "O", "O", "O", "O", "O", "O", "O", "O", "O", "O", "O", "O", "O", "O", "O", "Si", "Si", "Si", "Si", "Si", "Si", "Si", "Si", "O", "O", "O", "O", "O", "O", "O", "O", "O", "O", "O", "O", "O", "O", "O", "O", "Si", "Si", "Si", "Si", "Si", "Si", "Si", "Si", "O", "O", "O", "O", "O", "O", "O", "O", "O", "O", "O", "O", "O", "O", "O", "O", "Si", "Si", "Si", "Si", "Si", "Si", "Si", "Si", "O", "O", "O", "O", "O", "O", "O", "O", "Bi", "Bi", "Bi", "Bi", "Bi", "Bi", "Bi", "Bi", "Bi", "Bi", "Bi", "Bi", "Bi", "Bi", "Bi", "Bi", "Bi", "Bi", "Bi", "Bi", "Bi", "Bi", "Bi", "Bi", "Bi", "Bi", "Bi", "Bi", "Bi", "Bi", "Bi", "Bi", "Bi", "Bi", "Bi", "Bi", "Bi", "Bi", "Bi", "Bi", "Bi", "Bi"], "positions_angstrom": [[-2.952, -8.007, 5.5], [2.952, -8.007, 5.5], [-2.952, -5.339, 5.5], [2.952, -5.339, 5.5], [-2.952, -2.671, 5.5], [-8.857, -2.671, 5.5], [-2.952, -0.003, 5.5], [-8.857, -0.003, 5.5], [-2.952, -6.673, 6.499], [2.953, -6.673, 6.499], [-2.952, -4.005, 6.499], [-8.857, -4.005, 6.499], [-2.952, -1.337, 6.499], [-8.857, -1.337, 6.499], [2.953, -9.341, 6.499], [-2.952, -9.341, 6.499], [-4.816, -6.672, 6.539], [1.089, -6.672, 6.539], [-4.816, -4.004, 6.539], [1.089, -4.004, 6.539], [-4.816, -1.336, 6.539], [-10.72, -1.336, 6.539], [1.089, -9.34, 6.539], [-4.816, -9.34, 6.539], [-1.088, -6.672, 6.538], [-6.993, -6.672, 6.538], [-1.088, -4.004, 6.538], [-6.993, -4.004, 6.538], [-1.088, -1.336, 6.538], [-6.993, -1.336, 6.538], [4.817, -9.34, 6.538], [-1.088, -9.34, 6.538], [0.0, -8.006, 6.781], [-5.904, -8.006, 6.781], [0.0, -5.338, 6.781], [-5.904, -5.338, 6.781], [0.0, -2.67, 6.781], [-5.904, -2.67, 6.781], [0.0, -0.002, 6.781], [-5.904, -0.002, 6.781], [-2.952, -8.004, 7.809], [2.953, -8.004, 7.809], [-2.952, -5.337, 7.809], [2.953, -5.337, 7.809], [-2.952, -2.669, 7.809], [-8.857, -2.669, 7.809], [-2.952, -0.001, 7.809], [-8.857, -0.001, 7.809], [-0.0, -8.004, 8.478], [-5.905, -8.004, 8.478], [-0.0, -5.336, 8.478], [-5.905, -5.336, 8.478], [-0.0, -2.668, 8.478], [-5.905, -2.668, 8.478], [-0.0, -0.001, 8.478], [-5.905, -0.001, 8.478], [0.0, -6.67, 9.617], [-5.905, -6.67, 9.617], [0.0, -4.002, 9.617], [-5.905, -4.002, 9.617], [0.0, -1.334, 9.617], [-5.905, -1.334, 9.617], [-5.905, -9.338, 9.617], [0.0, -9.338, 9.617], [-1.806, -6.67, 9.617], [-7.711, -6.67, 9.617], [-1.806, -4.002, 9.617], [-7.711, -4.002, 9.617], [-1.806, -1.334, 9.617], [-7.711, -1.334, 9.617], [4.099, -9.338, 9.617], [-1.806, -9.338, 9.617], [-4.099, -6.67, 9.617], [1.806, -6.67, 9.617], [-4.099, -4.002, 9.617], [1.806, -4.002, 9.617], [-4.099, -1.334, 9.617], [-10.004, -1.334, 9.617], [1.806, -9.338, 9.617], [-4.099, -9.338, 9.617], [-2.952, -8.004, 9.617], [2.952, -8.004, 9.617], [-2.952, -5.336, 9.617], [2.952, -5.336, 9.617], [-2.952, -2.668, 9.617], [-8.857, -2.668, 9.617], [-2.952, 0.0, 9.617], [-8.857, 0.0, 9.617], [0.001, -8.004, 10.771], [-5.907, -8.003, 10.771], [-0.0, -5.337, 10.772], [-5.906, -5.335, 10.772], [-0.001, -2.668, 10.769], [-5.905, -2.668, 10.771], [-0.002, 0.0, 10.772], [-5.904, -0.001, 10.772], [-2.951, -8.003, 11.462], [2.954, -8.003, 11.463], [-2.952, -5.335, 11.461], [2.954, -5.336, 11.46], [-2.953, -2.666, 11.462], [-8.855, -2.668, 11.46], [-2.952, 0.001, 11.46], [-8.856, -0.0, 11.46], [-2.95, -6.67, 12.737], [2.954, -6.659, 12.724], [-2.95, -4.005, 12.734], [-8.86, -4.001, 12.732], [-2.948, -1.333, 12.73], [-8.858, -1.326, 12.731], [2.954, -9.346, 12.726], [-2.953, -9.335, 12.738], [-4.816, -6.668, 12.718], [1.094, -6.67, 12.718], [-4.816, -4.0, 12.728], [1.091, -4.001, 12.716], [-4.812, -1.333, 12.718], [-10.72, -1.334, 12.716], [1.092, -9.336, 12.723], [-4.816, -9.335, 12.72], [-1.085, -6.67, 12.73], [-6.995, -6.669, 12.726], [-1.089, -3.999, 12.717], [-6.995, -4.0, 12.721], [-1.089, -1.333, 12.72], [-6.991, -1.334, 12.728], [4.814, -9.335, 12.721], [-1.088, -9.337, 12.718], [0.0, -8.003, 12.454], [-5.903, -8.003, 12.454], [0.0, -5.335, 12.46], [-5.905, -5.334, 12.457], [0.001, -2.667, 12.453], [-5.903, -2.667, 12.453], [0.001, 0.001, 12.46], [-5.905, 0.0, 12.456], [-2.953, -8.002, 13.774], [2.955, -8.003, 13.765], [-2.95, -5.335, 13.773], [2.955, -5.335, 13.773], [-2.948, -2.666, 13.771], [-8.863, -2.666, 13.768], [-2.952, -0.0, 13.772], [-8.855, 0.002, 13.772], [-6.245, -15.418, 16.523], [-8.814, -7.758, 16.498], [-9.642, -12.364, 16.485], [-16.354, -6.265, 16.521], [-13.02, -9.302, 16.517], [-13.857, -13.884, 16.52], [-5.414, -10.834, 16.513], [-7.099, -12.878, 18.06], [-3.702, -15.894, 18.113], [-10.45, -9.828, 18.076], [-11.28, -14.415, 18.101], [-13.812, -6.782, 18.092], [-14.668, -11.346, 18.078], [-6.248, -8.312, 18.073], [-4.428, -13.479, 20.692], [-6.959, -5.856, 20.692], [-7.803, -10.43, 20.692], [-8.646, -15.003, 20.692], [-11.177, -7.38, 20.692], [-12.02, -11.954, 20.692], [-15.395, -8.905, 20.692], [-6.116, -15.511, 22.304], [-8.646, -7.889, 22.304], [-9.49, -12.462, 22.304], [-16.238, -6.364, 22.304], [-12.864, -9.413, 22.304], [-13.708, -13.987, 22.304], [-5.272, -10.938, 22.304], [-6.959, -12.97, 24.703], [-3.585, -16.02, 24.703], [-10.333, -9.921, 24.703], [-11.177, -14.495, 24.703], [-13.708, -6.872, 24.703], [-14.551, -11.446, 24.703], [-6.116, -8.397, 24.703], [-4.428, -13.479, 26.316], [-6.959, -5.856, 26.316], [-7.803, -10.43, 26.316], [-8.646, -15.003, 26.316], [-11.177, -7.38, 26.316], [-12.02, -11.954, 26.316], [-15.395, -8.905, 26.316]]}, "structure_relaxed_by_DFT": {"cell_angstrom": [[-11.81, 0.0, 0.0], [5.905, -10.672, 0.0], [0.0, 0.0, 31.815]], "elements": ["O", "O", "O", "O", "O", "O", "O", "O", "Si", "Si", "Si", "Si", "Si", "Si", "Si", "Si", "O", "O", "O", "O", "O", "O", "O", "O", "O", "O", "O", "O", "O", "O", "O", "O", "Si", "Si", "Si", "Si", "Si", "Si", "Si", "Si", "O", "O", "O", "O", "O", "O", "O", "O", "O", "O", "O", "O", "O", "O", "O", "O", "Si", "Si", "Si", "Si", "Si", "Si", "Si", "Si", "O", "O", "O", "O", "O", "O", "O", "O", "O", "O", "O", "O", "O", "O", "O", "O", "Si", "Si", "Si", "Si", "Si", "Si", "Si", "Si", "O", "O", "O", "O", "O", "O", "O", "O", "O", "O", "O", "O", "O", "O", "O", "O", "Si", "Si", "Si", "Si", "Si", "Si", "Si", "Si", "O", "O", "O", "O", "O", "O", "O", "O", "O", "O", "O", "O", "O", "O", "O", "O", "Si", "Si", "Si", "Si", "Si", "Si", "Si", "Si", "O", "O", "O", "O", "O", "O", "O", "O", "Bi", "Bi", "Bi", "Bi", "Bi", "Bi", "Bi", "Bi", "Bi", "Bi", "Bi", "Bi", "Bi", "Bi", "Bi", "Bi", "Bi", "Bi", "Bi", "Bi", "Bi", "Bi", "Bi", "Bi", "Bi", "Bi", "Bi", "Bi", "Bi", "Bi", "Bi", "Bi", "Bi", "Bi", "Bi", "Bi", "Bi", "Bi", "Bi", "Bi", "Bi", "Bi"], "positions_angstrom": [[-2.952, -8.007, 5.5], [2.952, -8.007, 5.5], [-2.952, -5.339, 5.5], [2.952, -5.339, 5.5], [-2.952, -2.671, 5.5], [-8.857, -2.671, 5.5], [-2.952, -0.003, 5.5], [-8.857, -0.003, 5.5], [-2.952, -6.673, 6.499], [2.953, -6.673, 6.499], [-2.952, -4.005, 6.499], [-8.857, -4.005, 6.499], [-2.952, -1.337, 6.499], [-8.857, -1.337, 6.499], [2.953, -9.341, 6.499], [-2.952, -9.341, 6.499], [-4.816, -6.672, 6.539], [1.089, -6.672, 6.539], [-4.816, -4.004, 6.539], [1.089, -4.004, 6.539], [-4.816, -1.336, 6.539], [-10.72, -1.336, 6.539], [1.089, -9.34, 6.539], [-4.816, -9.34, 6.539], [-1.088, -6.672, 6.538], [-6.993, -6.672, 6.538], [-1.088, -4.004, 6.538], [-6.993, -4.004, 6.538], [-1.088, -1.336, 6.538], [-6.993, -1.336, 6.538], [4.817, -9.34, 6.538], [-1.088, -9.34, 6.538], [0.0, -8.006, 6.781], [-5.904, -8.006, 6.781], [0.0, -5.338, 6.781], [-5.904, -5.338, 6.781], [0.0, -2.67, 6.781], [-5.904, -2.67, 6.781], [0.0, -0.002, 6.781], [-5.904, -0.002, 6.781], [-2.952, -8.004, 7.809], [2.953, -8.004, 7.809], [-2.952, -5.337, 7.809], [2.953, -5.337, 7.809], [-2.952, -2.669, 7.809], [-8.857, -2.669, 7.809], [-2.952, -0.001, 7.809], [-8.857, -0.001, 7.809], [-0.0, -8.004, 8.478], [-5.905, -8.004, 8.478], [-0.0, -5.336, 8.478], [-5.905, -5.336, 8.478], [-0.0, -2.668, 8.478], [-5.905, -2.668, 8.478], [-0.0, -0.001, 8.478], [-5.905, -0.001, 8.478], [0.0, -6.67, 9.617], [-5.905, -6.67, 9.617], [0.0, -4.002, 9.617], [-5.905, -4.002, 9.617], [0.0, -1.334, 9.617], [-5.905, -1.334, 9.617], [-5.905, -9.338, 9.617], [0.0, -9.338, 9.617], [-1.806, -6.67, 9.617], [-7.711, -6.67, 9.617], [-1.806, -4.002, 9.617], [-7.711, -4.002, 9.617], [-1.806, -1.334, 9.617], [-7.711, -1.334, 9.617], [4.099, -9.338, 9.617], [-1.806, -9.338, 9.617], [-4.099, -6.67, 9.617], [1.806, -6.67, 9.617], [-4.099, -4.002, 9.617], [1.806, -4.002, 9.617], [-4.099, -1.334, 9.617], [-10.004, -1.334, 9.617], [1.806, -9.338, 9.617], [-4.099, -9.338, 9.617], [-2.952, -8.004, 9.617], [2.952, -8.004, 9.617], [-2.952, -5.336, 9.617], [2.952, -5.336, 9.617], [-2.952, -2.668, 9.617], [-8.857, -2.668, 9.617], [-2.952, 0.0, 9.617], [-8.857, 0.0, 9.617], [0.003, -8.006, 10.752], [-5.907, -7.999, 10.75], [0.001, -5.338, 10.767], [-5.905, -5.333, 10.758], [-0.0, -2.667, 10.744], [-5.904, -2.668, 10.755], [-0.001, 0.002, 10.769], [-5.903, -0.003, 10.756], [-2.95, -8.002, 11.425], [2.953, -8.004, 11.417], [-2.953, -5.335, 11.425], [2.955, -5.336, 11.423], [-2.958, -2.666, 11.423], [-8.847, -2.669, 11.422], [-2.951, 0.0, 11.424], [-8.855, -0.001, 11.422], [-2.944, -6.672, 12.721], [2.948, -6.662, 12.706], [-2.943, -4.004, 12.714], [-8.864, -4.001, 12.714], [-2.941, -1.334, 12.712], [-8.863, -1.328, 12.712], [2.959, -9.343, 12.707], [-2.956, -9.333, 12.717], [-4.805, -6.668, 12.674], [1.095, -6.68, 12.686], [-4.809, -3.999, 12.696], [1.096, -3.991, 12.671], [-4.809, -1.334, 12.688], [-10.709, -1.346, 12.663], [1.092, -9.341, 12.691], [-4.803, -9.32, 12.673], [-1.095, -6.682, 12.684], [-6.993, -6.668, 12.692], [-1.097, -3.988, 12.662], [-6.996, -3.998, 12.691], [-1.091, -1.344, 12.679], [-6.996, -1.336, 12.697], [4.814, -9.323, 12.686], [-1.098, -9.338, 12.665], [-0.001, -8.006, 12.456], [-5.9, -7.999, 12.449], [-0.002, -5.334, 12.504], [-5.901, -5.334, 12.468], [0.002, -2.667, 12.44], [-5.9, -2.666, 12.456], [0.007, 0.002, 12.512], [-5.907, 0.0, 12.464], [-2.953, -8.003, 13.736], [2.952, -8.004, 13.707], [-2.939, -5.334, 13.731], [2.948, -5.334, 13.728], [-2.942, -2.669, 13.725], [-8.872, -2.664, 13.724], [-2.94, -0.0, 13.729], [-8.862, 0.003, 13.726], [-6.161, -15.515, 16.111], [-8.818, -7.809, 16.538], [-9.793, -12.36, 16.396], [-16.481, -6.23, 16.3], [-12.858, -9.376, 16.268], [-13.744, -13.973, 16.428], [-5.453, -10.802, 16.083], [-7.06, -12.924, 17.644], [-3.753, -15.902, 17.99], [-10.473, -9.878, 18.106], [-11.249, -14.472, 18.102], [-13.814, -6.802, 17.713], [-14.706, -11.349, 17.748], [-6.168, -8.38, 17.925], [-4.452, -13.476, 20.389], [-6.983, -5.854, 20.389], [-7.827, -10.427, 20.389], [-8.67, -15.001, 20.389], [-11.201, -7.378, 20.389], [-12.045, -11.952, 20.389], [-15.419, -8.903, 20.389], [-6.14, -15.509, 22.002], [-8.67, -7.887, 22.002], [-9.514, -12.46, 22.002], [-16.262, -6.362, 22.002], [-12.888, -9.411, 22.002], [-13.732, -13.985, 22.002], [-5.296, -10.936, 22.002], [-6.983, -12.968, 24.4], [-3.609, -16.017, 24.4], [-10.357, -9.919, 24.4], [-11.201, -14.493, 24.4], [-13.732, -6.87, 24.4], [-14.575, -11.444, 24.4], [-6.14, -8.395, 24.4], [-4.452, -13.476, 26.013], [-6.983, -5.854, 26.013], [-7.827, -10.427, 26.013], [-8.67, -15.001, 26.013], [-11.201, -7.378, 26.013], [-12.045, -11.952, 26.013], [-15.419, -8.903, 26.013]]}, "notes_on_the_results": {"warnings": ["The film lies on a thinner slab than the surface energy is for, and wasn't tried on a thicker one."]}, "run_times": ["search of a film's placings with PET-MAD (186 atoms): 113 s on 16 vCPUs (AMD EPYC).", "r²SCAN+rVV10 relaxation of a slab, 5 runs (42 to 186 atoms): 61 to 1,105 s each on 16 vCPUs (AMD EPYC, Intel Xeon).", "r²SCAN+rVV10 levels of a slab (186 atoms): 169 s on 16 vCPUs (AMD EPYC)."]}